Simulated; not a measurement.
{"formula": "Sr5Zr3F22", "space_group": "P2_12_12", "property": "elastic stiffness", "method": {"name": "r²SCAN, from the stresses under strains of about 1% with the atoms relaxed, at 0 K", "program": "dft", "known_error": "In our tests of r²SCAN on semiconductors and insulators without moments, the bulk modulus was typically 6% from the measured one (167 crystals), and the shear modulus 4%, mostly too high (57)."}, "notes": ["The constants are the independent ones, in Voigt's notation, with x along a and y in the plane of a and b.", "The first three moduli are a polycrystal's, as Hill's means of Reuss's and Voigt's bounds, and they give the sound speeds and the Debye temperature. The hydrostatic bulk modulus is a single crystal's, in the limit of zero pressure. The minimum conductivity is Cahill's estimate of what vibrations alone would carry in the same solid fully disordered, at high temperature, and isn't the crystal's.", "An elastically stable crystal can still have unstable vibrations.", "The remaining notes are on the crystal's structure and ground state.", "The gap of a halide in r²SCAN is typically 25 to 35% too narrow, by our tests."], "structure": {"cell": {"a": 7.643, "b": 10.334, "c": 10.256}, "sites": [["Sr", "2a", 0, 0, 0.0216], ["Sr", "2a", 0, 0, 0.461], ["Sr", "2b", 0, 0.5, 0.9371], ["Sr", "4c", 0.2358, 0.7058, 0.2529], ["Zr", "2b", 0, 0.5, 0.5386], ["Zr", "4c", 0.2463, 0.788, 0.7751], ["F", "4c", 0.0112, 0.7987, 0.8759], ["F", "4c", 0.0281, 0.3425, 0.1237], ["F", "4c", 0.0639, 0.158, 0.2923], ["F", "4c", 0.0672, 0.8471, 0.635], ["F", "4c", 0.088, 0.3895, 0.3702], ["F", "4c", 0.0906, 0.6104, 0.7073], ["F", "4c", 0.2121, 0.3916, 0.6005], ["F", "4c", 0.2139, 0.6069, 0.4735], ["F", "4c", 0.2163, 0.9832, 0.8313], ["F", "4c", 0.2369, 0.8873, 0.1143], ["F", "4c", 0.2409, 0.1541, 0.0737]], "relaxed_in": "r²SCAN", "starting_structure": "a measured one from the Crystallography Open Database"}, "values": {"bulk_modulus_GPa": 78.6, "shear_modulus_GPa": 35.0, "young_modulus_GPa": 91.5, "poisson_ratio": 0.31, "elastically_stable": true, "elastic_constants_GPa": {"C11": 152, "C12": 55.5, "C13": 60.5, "C22": 117, "C23": 61.7, "C33": 93.9, "C44": 54.9, "C55": 32.9, "C66": 35.2}, "density_g_per_cm3": 4.63, "hydrostatic_bulk_modulus_GPa": 77.4, "bulk_modulus_bounds_GPa": [77.4, 79.8], "shear_modulus_bounds_GPa": [33.1, 36.9], "universal_anisotropy_index": 0.61, "bulk_over_shear_modulus": 2.24, "young_moduli_along_x_y_z_GPa": [109, 74.2, 53.6], "linear_compressibilities_along_x_y_z_per_TPa": [2.6, 3.95, 6.37], "longitudinal_sound_speed_km_per_s": 5.2, "transverse_sound_speed_km_per_s": 2.75, "mean_sound_speed_km_per_s": 3.07, "debye_temperature_K": 384, "minimum_lattice_thermal_conductivity_W_per_m_K": 1.0}, "ground_state": {"method": "r²SCAN", "program": "dft", "energy_above_hull_meV_per_atom": 0, "magnetic_order": "none"}, "run_times": {"this_property": ["r²SCAN relaxation in a fixed cell for the elastic constants, 7 runs (60 atoms, 24 k-points): from 33 s (2 steps) to 82 s (5 steps) on 16 vCPUs (AMD EPYC), summing to 7.5 min."]}}